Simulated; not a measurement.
{"formula": "CaAu2F12", "space_group": "P-4m2", "property": "electronic permittivity and Born charges", "method": {"name": "HSE06 perturbation theory, with the ions held, on the structure from r²SCAN+rVV10", "program": "dft", "known_error": "In our tests of HSE06 on 19 crystals without moments, the electronic permittivity was typically 2% from the measured one, and at worst 35% too low."}, "notes": ["The indices and the reflectance, at normal incidence, hold well below the gap and above the vibrations, and the polarisability is by Clausius and Mossotti's relation. A single permittivity is a mean over directions, and the single index and the reflectance follow from the mean electronic permittivity. The principal indices are listed lowest first, and the birefringence is their spread.", "Tensors have x along a and y in the plane of a and b, and a Born tensor is that of the atom at its site's listed position, with a row for each direction of the field. An element's sites are numbered in the structure's order.", "The values leave out spin–orbit coupling.", "The remaining notes are on the crystal's structure and ground state.", "A real form can lie above another if it is made at high pressure or temperature. DFT can also misrank two forms, as r²SCAN puts rutile above anatase, and hcp Co above bcc.", "In our tests on compounds of Rh, Ir, Pd, Pt or Au with oxygen or a halogen, the gap in r²SCAN+rVV10 was typically 30 to 50% narrower than HSE06's, which may itself be too wide."], "caution": "Some of these results are doubtful; see the notes after them.", "values": {"electronic_permittivity": 2.41, "refractive_index": 1.55, "principal_refractive_indices": [1.552, 1.552, 1.558], "birefringence": 0.006, "reflectance_below_the_gap": 0.047, "electronic_polarisability_Å3_per_formula_unit": 17.9, "electronic_permittivity_tensor": [[2.41, 0, 0], [0, 2.41, 0], [0, 0, 2.43]], "born_charges_e": [{"site": "Ca", "mean": 2.38, "tensor": [[2.53, 0, 0], [0, 2.53, 0], [0, 0, 2.09]]}, {"site": "Au", "mean": 2.85, "tensor": [[2.35, 0, 0], [0, 3.37, 0], [0, 0, 2.83]]}, {"site": "F1", "mean": -0.6, "tensor": [[-0.28, 0, 0], [0, -0.29, 0], [0, 0, -1.24]]}, {"site": "F2", "mean": -0.8, "tensor": [[-0.4, 0, 0], [0, -0.62, 0], [0, 0, -1.37]]}, {"site": "F3", "mean": -0.66, "tensor": [[-0.56, 0.46, 0.06], [0.35, -1.11, -0.23], [-0.05, -0.1, -0.32]]}]}, "structure": {"cell": {"a": 6.015, "c": 6.465}, "sites": [["Ca", "1a", 0, 0, 0], ["Au", "2g", 0, 0.5, 0.2391], ["F", "2g", 0, 0.5, 0.5316], ["F", "2g", 0, 0.5, 0.9435], ["F", "8l", 0.2066, 0.2579, 0.2282]], "relaxed_in": "r²SCAN+rVV10", "starting_structure": "a calculated one from the Materials Project"}, "ground_state": {"method": "r²SCAN+rVV10", "program": "dft", "energy_above_hull_meV_per_atom": 34, "magnetic_order": "none"}, "notes_on_the_results": {"notes": ["The structure's stability wasn't tested in HSE06. In r²SCAN+rVV10 a vibration at Γ is imaginary, at 47i cm⁻¹.", "The remaining notes are on the crystal's structure and ground state.", "The crystal lies 34 meV per atom above another structure of this formula, one built by analogy in space group C2."]}, "run_times": {"this_property": ["HSE06 single point (15 atoms, 3×3×3 k-mesh): 16 s on 16 vCPUs (AMD EPYC).", "HSE06 DFPT permittivity and Born charges with their ground state (15 atoms, 3×3×3 k-mesh, 4×4×4 k-mesh for the field's response in a reduced basis, 2×2×2 k-mesh for the exact exchange in that response): 23 min on 16 vCPUs (AMD EPYC).", "Together these used 6.2 vCPU-hours."]}}